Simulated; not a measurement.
{"film": "amorphous In–Zn oxide (In:Zn = 1:1)", "defect": "one N in place of an O", "series": "N atoms in place of O in amorphous In–Zn oxide (In:Zn = 1:1), from site to site", "method": "Plane-wave PAW DFT in our DFT code, at the one k-point (¼, ¼, ¼) and at the film's own fixed lattice. r²SCAN found the structures, with the middle of a smooth cutoff at 330 eV in the searches and then at 540 eV. HSE06, DD-PBE0 and HISS are single points at those structures, at 510 eV. DD-PBE0 has 1/ε∞ = 0.248 of exact exchange, by the film's calculated ε∞, and HISS is a double range-separated hybrid. An even number of electrons was relaxed without spin, and then tested for a lower magnetic state in r²SCAN, but not in the hybrids. \"HSE06, relaxed\" is no single point, but has each structure converged again in HSE06. At each charge DFT relaxed starting structures about the site. Where a first round of those gave a form of the wanted sort, with an even number of electrons, a learned potential proposed more. The lowest form of that sort was taken, which needn't be the lowest in the cell. Where hops were searched, it then settled, step by step, into any lower minimum that it reaches with its charge kept, either over less than 0.2 eV or, if that minimum is no hop away, by a way no higher than its lowest hop. The film wasn't annealed about it. At −1 it's the ion N³⁻ at the chosen O's site, or within 2.5 Å of it. At 0 that N has one hole, and at +1 it's bonded to a neighbouring O, wherever the two then lie. A lone N with two holes, or one that is bonded to several O, wasn't searched. A single hole counts as trapped if two atoms have at least 0.45 of its spin in r²SCAN, by Hirshfeld's moments. r²SCAN tends to spread a hole, and to distort the film too little about it. It may find none where a hybrid would, and the hybrids' single points may bind one too weakly. That, or a missed form, would make the correlation energy U too low. A formation energy has the Fermi level at the same method's conduction edge, counts N from ½N₂ and O from ½O₂ at rest, and has Kumagai and Oba's correction for a charge's images. A level (q/q′) is the Fermi level at which those charges' lowest forms tie. Unless they say otherwise, levels are counted from the same method's conduction edge in the perfect cell, with its atoms at rest, so a positive one is in the band. The valence edge is that cell's highest filled level, and a level under it means that the holes would rather be in the band. Two charges' forms may lie at different places, and what is calculated from both then includes the energy of that move. The edges are from a 2×2×2 mesh through Γ. Electrons that spread over more than a quarter of the atoms are the band's, and give no value. Atoms' charges and spins, lengths and harmonic wavenumbers are r²SCAN's, the last with all but the defect's own atoms held. A free energy adds the ideal gases, those atoms' modes and an O₂'s spin states, less the chosen O's three modes for each O of the film that those atoms include or replace, and no other change in the film's vibrations or edges. To see whether the glass itself had relaxed, each of r²SCAN's forms was undone and relaxed, which can miss a gain. A form one hop away wasn't, and may include one. It's the end of a hop that was recorded, and others may end lower. In, Ga and Zn count as bonded to O, F or N within 2.65, 2.35 and 2.5 Å, and to Cl within 0.35 more. Two anions are bonded within 2.1 Å, or 2.3 with Cl. A metal's count of O leaves out an added O₂. Its bond to O is broken or made if it passes that length by 0.15 Å on both sides. Coordinates are in Å from the middle of the defect's anions, or from the O that has most of a lone hole, as are a form's distances to the chosen site and to other forms. The film's change leaves out any atom that is added or taken out, with its bonds.", "film's_making": "The film is modelled by 7 cubic, periodic and stoichiometric cells of 162 atoms, with no surface and no hydrogen of their own. A learned potential cooled each from a melt, at 10 K/ps from 1,900 to 700 K, at no pressure. 5 more of this film's cells were dropped for beginning to crystallise. r²SCAN relaxed the cells to zero pressure, though a cube keeps a shear stress of about 1 GPa, and aged them: it put a vacancy (neutral, and +2) or a proton at each O, or a hydride beside each metal atom, relaxed, undid that and relaxed again, and kept any form that was over 0.04 eV lower with no O–O or metal–metal bond. A wider search can still find lower ones. A sputtered or ALD film isn't made so, and its structure may differ.", "known_errors": "At 30 sites of ten such defects in three compositions, r²SCAN's search was repeated with up to twice the starts and other random shakes. Of their 55 forms, 51 kept their energy within 0.05 eV. The other four differed by 0.3 to 0.5 eV (20 to 35% of r²SCAN's mean gap), two each way, so a search can miss a lower form. In cells four times as large, relaxed again in r²SCAN at the lower cutoff and with no new search, 55 formation energies moved by 0.13 eV, and 39 levels by 0.12 (root mean squares; both about 9% of that gap). Those of charged added O, of two holes and of two trapped electrons moved by up to 0.5. At the same structures, 16 r²SCAN levels differed in VASP by 0.04 eV, and 47 formation energies by 0.08 (root mean squares; 3 and 6% of that gap). From each method's conduction edge, 27 two-electron levels of added O, and of N, F or Cl in an O's place, lay on average 0.60 eV higher in r²SCAN than in the RPA with G₀W₀'s edge, and 0.42 higher in HSE06 (20 and 14% of G₀W₀'s gap). DD-PBE0's and HISS's differed from the RPA's by 2 and 4% of it (root mean squares).", "lab_check": "No energy or level of this defect in an amorphous film was compared with a measurement, so those and their trends with composition are unchecked. In crystals, the enthalpies of making Zn₃N₂, GaN and InN from their metals' oxides and N₂, with O₂ given off, were compared with measured ones, at 298 K and with r²SCAN's harmonic modes. HSE06's were 8% too low (0.39 eV for each N; a root mean square), which misses our bar of 0.2 eV, DD-PBE0's 8%, r²SCAN's 6% and HISS's 3%. HSE06's changes between metals were off by 22% of the measured changes, within our bar of 50%. In crystalline ZnO, the (0/−1) level's depth under the conduction edge was compared with a measured optical threshold. HSE06's was 45% too shallow (0.95 eV), which misses our bar of 0.3 eV, r²SCAN's 72%, DD-PBE0's 30% and HISS's 27%, though a threshold can overstate a level's depth. There HSE06 puts most of the neutral form's hole on N, as is observed. The level's change between oxides is unchecked. HSE06's gap of amorphous InGaZnO₄ is 21% under measured ones, and DD-PBE0's and HISS's are 8 to 9% over.", "cell": {"atoms": "In36 Zn36 O90", "side_Å": 12.82, "film's_density_g/cm³": 6.32}, "site": "cell 1, site 74 (In2Zn), an O that was chosen at random, apart from its cell's others", "that_O_in_the_perfect_film": {"its_metals_(and_how_many_O_each_has)": "Zn at 1.96 Å (4 O), In at 2.02 Å (5 O), In at 2.14 Å (6 O)", "Bader_charge_e": -1.28, "electron's_potential_energy_over_the_mean_at_O_eV": 0.35, "atoms_within_3.5_Å_of_it_xyz": "O 0.00 0.00 0.00; Zn -1.53 0.22 -1.21; In 0.06 0.86 1.82; In 1.43 -0.34 -1.56; O -0.14 0.48 -2.73; O -0.02 -2.17 -2.01; In 0.38 -2.98 -0.12; O -2.17 0.83 1.97; O 2.32 -1.99 -0.43; O 0.07 -2.64 1.82; O -2.87 -1.14 -0.91; O 2.81 1.16 -1.28; O 2.20 1.71 1.90"}, "cell's_gap_eV": {"r²SCAN": 1.0, "HSE06": 2.09, "DD-PBE0": 2.76, "HISS": 2.97, "HSE06, relaxed": 2.17}, "calculated_static_permittivity_in_the_correction": 14.6, "charges": [{"charge": "+1", "starting_structures": "33", "it_is": "N bonded to an O", "bonds": ["O–N at 1.484 Å"], "its_anions": [{"atom": "O", "its_metals_(and_how_many_O_each_has)": "In at 2.12 Å (5 O), In at 2.27 Å (5 O)", "Bader_charge_e": -0.87}, {"atom": "N", "its_metals_(and_how_many_O_each_has)": "Zn at 1.99 Å (3 O), Zn at 2.01 Å (3 O), In at 2.15 Å (4 O)", "Bader_charge_e": -0.83}], "from_the_chosen_site_Å": 2.14, "film's_change": {"furthest_move": "O by 1.10 Å", "move_over_0.5_Å": "5 O and 1 Zn", "bonds_broken": "2 In–O and 4 Zn–O", "bonds_made": "3 In–O and 2 Zn–O"}, "atoms_within_3.5_Å_xyz": "O -0.46 -0.41 0.42; N 0.46 0.41 -0.42; Zn -0.21 2.28 -0.47; Zn 0.09 -0.02 -2.34; In 1.97 0.90 1.03; In -2.16 -1.30 -0.48; In -1.12 -0.11 2.56; O 0.40 1.28 2.66; O -1.32 -1.36 -2.41; O -2.70 -1.05 1.64; O 1.44 3.01 0.62; O 1.94 -2.74 0.53", "its_own_atoms'_wavenumbers_cm⁻¹": [830, 630, 475, 452, 326, 185], "highest_filled_Kohn–Sham_level,_where_it's_over_the_valence_edge_and_lies_at_the_defect,_from_the_conduction_edge_eV": {"r²SCAN": -0.52, "HSE06": -1.47, "DD-PBE0": -2.14, "HISS": -2.34, "HSE06, relaxed": -1.44}, "formation_energy_eV": {"r²SCAN": 4.97, "HSE06": 5.05, "DD-PBE0": 5.36, "HISS": 5.66, "HSE06, relaxed": 5.08}, "of_which_the_images'_correction_in_r²SCAN_eV": 0.1, "to_add_for_a_free_energy_eV": {"against": "1 bar of N₂ and 0.2 bar of O₂"}}, {"charge": "0", "starting_structures": "8, of which 1 shared their charge with a band, or had no bond to hold it", "its_anions": [{"atom": "N", "its_metals_(and_how_many_O_each_has)": "Zn at 1.93 Å (3 O), In at 2.08 Å (4 O), In at 2.19 Å (5 O)", "Bader_charge_e": -1.1, "spin": 0.8}], "atoms_with_at_least_0.1_of_the_hole's_spin": [{"atom": "N", "its_metals_(and_how_many_O_each_has)": "Zn at 1.93 Å (3 O), In at 2.08 Å (4 O), In at 2.19 Å (5 O)", "Bader_charge_e": -1.1, "spin": 0.8, "is_the_defect's_own_atom": true}], "from_the_chosen_site_Å": 0.16, "film's_change": {"furthest_move": "O by 0.52 Å", "move_over_0.5_Å": "1 O", "bonds_broken": "1 In–O"}, "atoms_within_3.5_Å_xyz": "N 0.00 0.00 0.00; Zn -1.57 0.07 -1.13; In 0.07 0.74 1.94; In 1.43 -0.53 -1.57; O -0.14 0.29 -2.74; O -0.03 -2.36 -1.97; O -2.14 0.73 2.10; O 2.34 -2.19 -0.43; In 0.44 -3.22 -0.13; O 0.11 -2.74 1.79; O 2.90 0.90 -1.29; O -2.90 -1.32 -0.89; O 2.22 1.58 1.97; O -0.33 2.87 1.92", "formation_energy_eV": {"r²SCAN": 4.5, "HSE06": 4.57, "DD-PBE0": 4.57, "HISS": 4.63}}, {"charge": "−1", "starting_structures": "25", "it_is": "a nitride ion", "its_anions": [{"atom": "N", "its_metals_(and_how_many_O_each_has)": "Zn at 1.97 Å (3 O), In at 2.06 Å (4 O), In at 2.18 Å (5 O), In at 2.31 Å (5 O)", "Bader_charge_e": -1.51}], "from_the_chosen_site_Å": 0.42, "film's_change": {"furthest_move": "O by 0.69 Å", "move_over_0.5_Å": "2 O", "bonds_broken": "1 In–O and 1 Zn–O"}, "atoms_within_3.5_Å_xyz": "N 0.00 0.00 0.00; Zn -1.46 0.53 -1.21; In 0.11 1.17 1.69; In 1.48 0.07 -1.60; In 0.30 -2.29 -0.13; O -0.01 -1.82 -2.16; O -0.08 0.89 -2.80; O 2.47 -1.62 -0.57; O -2.18 1.21 1.91; O -2.98 -0.73 -1.07; O 0.59 -2.72 1.80", "its_own_atoms'_wavenumbers_cm⁻¹": [665, 488, 392], "highest_filled_Kohn–Sham_level,_where_it's_over_the_valence_edge_and_lies_at_the_defect,_from_the_conduction_edge_eV": {"r²SCAN": -0.46, "HSE06": -1.31, "DD-PBE0": -1.97, "HISS": -2.05}, "formation_energy_eV": {"r²SCAN": 4.61, "HSE06": 4.44, "DD-PBE0": 4.15, "HISS": 4.3}, "of_which_the_images'_correction_in_r²SCAN_eV": 0.09, "to_add_for_a_free_energy_eV": {"against": "1 bar of N₂ and 0.2 bar of O₂"}}], "between_the_charges'_forms_in_r²SCAN_Å": {"+1 and 0": 2.2, "+1 and −1": 2.2, "0 and −1": 0.6}, "levels_from_the_conduction_edge_eV": {"(+1/−1)": {"r²SCAN": -0.18, "HSE06": -0.31, "DD-PBE0": -0.6, "HISS": -0.68}, "(+1/0)": {"r²SCAN": -0.47, "HSE06": -0.48, "DD-PBE0": -0.79, "HISS": -1.03}, "(0/−1)": {"r²SCAN": 0.11, "HSE06": -0.13, "DD-PBE0": -0.42, "HISS": -0.33}}, "those_levels_over_the_valence_edge_eV": {"(+1/−1)": {"r²SCAN": 0.83, "HSE06": 1.79, "DD-PBE0": 2.16, "HISS": 2.29}, "(+1/0)": {"r²SCAN": 0.53, "HSE06": 1.61, "DD-PBE0": 1.97, "HISS": 1.94}, "(0/−1)": {"r²SCAN": 1.12, "HSE06": 1.96, "DD-PBE0": 2.34, "HISS": 2.65}}, "correlation_energy_U,_the_second_electron's_level_less_the_first's_eV": {"r²SCAN": 0.58, "HSE06": 0.35, "DD-PBE0": 0.37, "HISS": 0.71}, "stablest_of_these_charges_at_the_conduction_edge,_before_any_hop": {"r²SCAN": "0", "HSE06": "−1", "DD-PBE0": "−1", "HISS": "−1"}, "those_methods_agree_on_it": false, "formation_energy_of_this_site's_bare_vacancy,_before_any_settling_elsewhere,_by_charge_eV": {"+2": {"r²SCAN": 2.74, "HSE06": 2.81, "DD-PBE0": 3.41, "HISS": 3.73, "HSE06, relaxed": 2.87}, "0": {"r²SCAN": 3.18, "HSE06": 3.04, "DD-PBE0": 3.05, "HISS": 3.52, "HSE06, relaxed": 3.05}}, "energy_of_filling_it_from_½N₂,_with_electrons_at_the_conduction_edge_eV": {"from charge 0 to −1": {"r²SCAN": 1.44, "HSE06": 1.4, "DD-PBE0": 1.1, "HISS": 0.78}, "from charge +2 to −1": {"r²SCAN": 1.87, "HSE06": 1.63, "DD-PBE0": 0.74, "HISS": 0.58}}, "notes": ["At charge 0, relaxing in HSE06 led to another structure, with a move of 0.5 Å, so that has no value.", "At charge −1, relaxing in HSE06 led to another structure, with a move of 0.6 Å, so that has no value."], "note_on_the_runs": "A run of rough relaxations has up to four, with the time of all and the steps of the longest.", "run_times": ["rough r²SCAN relaxations of a search, in our DFT code, 33 runs (162 atoms): 115 to 2,253 s each on 4 vCPUs (AMD EPYC, Intel Xeon).", "relaxations with a learned potential, and not DFT, 2 runs (162 atoms): 7 s each on one shared H100.", "r²SCAN relaxation and single point, in our DFT code, 6 runs (162 atoms): 133 to 519 s each on 8 vCPUs (AMD EPYC, Intel Xeon).", "single points in HSE06, DD-PBE0, HISS, with the search for lower states, in our DFT code, 3 runs (162 atoms): 41 to 90 s each on one H100.", "HSE06 relaxation and single point, in our DFT code, 3 runs (162 atoms): 24 to 47 s each on one H100.", "r²SCAN force constants by finite differences, in our DFT code, 3 runs (162 atoms): 210 to 337 s each on 8 vCPUs (AMD EPYC).", "the molecule N₂ in each method, with its modes, in our DFT code (2 atoms): 198 s on 8 vCPUs (Intel Xeon).", "the molecule O₂ in each method, in our DFT code (2 atoms): 44 s on one H200.", "rough r²SCAN relaxations of a search, in our DFT code (162 atoms): 13 s on one H200.", "r²SCAN relaxation and single point, in our DFT code (162 atoms): 11 s on one H200.", "single points in HSE06, DD-PBE0, HISS, with the search for lower states, in our DFT code (162 atoms): 38 s on one H200.", "HSE06 relaxation and single point, in our DFT code (162 atoms): 19 s on one H200.", "single points in r²SCAN, HSE06, DD-PBE0, HISS, with the search for lower states, in our DFT code (162 atoms): 113 s on one H200.", "single points in HSE06, with the search for lower states, in our DFT code (162 atoms): 45 s on one H200."]}